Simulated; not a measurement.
{"series": "Responses to fields and strains: HfO2 with n Sr on cation sites and n anion vacancies, in a cell of 32 formula units, as a (001) film at +2% strain", "what_changes": "the number n", "about": "These values are gathered from the members' own records, and the series may have further members that aren't given here. A pair of members is compared in the methods that have both. The methods disagree on it if two put it in opposite orders, each by more than any stated margin, and it's otherwise too close to tell if one is within that margin. Signs are counted likewise. A percentage is null where the mean size is within the margin. Agreement between methods doesn't show that they're right.", "quantities": [{"quantity": "the polar phase's static permittivity normal to the film", "methods_and_checks": ["DFT, for one domain at 0 K, from structures that the learned potential PET-MAD proposed. Each functional has its own relaxations. Against measurements, the static permittivity of stress-free cells in r²SCAN+rVV10 had errors of −31 to +145% (8 values) in HfO2 and its alloys and −11 to +27% (6 values) in ZrO2 and its alloys."], "members": [{"member": "n = 0 (Hf32O64)", "r²SCAN+rVV10": 23.1, "r²SCAN": 24.3, "PBEsol": 24.2, "LDA": 22.4}, {"member": "n = 1 (Hf31SrO63)", "r²SCAN+rVV10": 24.3, "r²SCAN": 26.0, "PBEsol": 25.6, "LDA": 23.3}, {"member": "n = 2 (Hf30Sr2O62)", "r²SCAN+rVV10": 24.7, "r²SCAN": 26.3, "PBEsol": 26.0, "LDA": 23.7}], "agreement": {"margin": 0.2, "all methods": {"on_each_member's_sign": {"agree": 3, "disagree": 0}, "on_each_pair's_order": {"agree": 3, "disagree": 0}}, "r²SCAN against r²SCAN+rVV10": {"on_each_member's_sign": {"agree": 3, "disagree": 0}, "on_each_pair's_order": {"agree": 3, "disagree": 0}, "mean_difference": 1.5, "mean_absolute_difference_as_percent_of_the_mean_size": 6.2, "mean_absolute_difference_in_changes_between_members_as_percent_of_their_mean_size": 31.3}, "PBEsol against r²SCAN+rVV10": {"on_each_member's_sign": {"agree": 3, "disagree": 0}, "on_each_pair's_order": {"agree": 3, "disagree": 0}, "mean_difference": 1.23, "mean_absolute_difference_as_percent_of_the_mean_size": 5.1, "mean_absolute_difference_in_changes_between_members_as_percent_of_their_mean_size": 12.5}, "LDA against r²SCAN+rVV10": {"on_each_member's_sign": {"agree": 3, "disagree": 0}, "on_each_pair's_order": {"agree": 3, "disagree": 0}, "mean_difference": -0.9, "mean_absolute_difference_as_percent_of_the_mean_size": 3.7, "mean_absolute_difference_in_changes_between_members_as_percent_of_their_mean_size": 18.7}}}, {"quantity": "the polar phase's e33, in C/m²", "methods_and_checks": ["DFT, for one domain at 0 K, from structures that the learned potential PET-MAD proposed. Each functional has its own relaxations. Signs are for an axis along the polarisation, as counted from the fluorite structure. This quantity wasn't checked against measurements in HfO2 or ZrO2."], "members": [{"member": "n = 0 (Hf32O64)", "r²SCAN+rVV10": -2.03, "r²SCAN": -2.03, "PBEsol": -1.98, "LDA": -2.03}, {"member": "n = 1 (Hf31SrO63)", "r²SCAN+rVV10": -2.06, "r²SCAN": -2.19, "PBEsol": -2.01, "LDA": -2.0}, {"member": "n = 2 (Hf30Sr2O62)", "r²SCAN": -2.07, "PBEsol": -1.93, "LDA": -1.93}]}, {"quantity": "the polar phase's d33 with its plane clamped, in pm/V", "methods_and_checks": ["DFT, for one domain at 0 K, from structures that the learned potential PET-MAD proposed. Each functional has its own relaxations. Signs are for an axis along the polarisation, as counted from the fluorite structure. This quantity wasn't checked against measurements in HfO2 or ZrO2."], "members": [{"member": "n = 0 (Hf32O64)", "r²SCAN+rVV10": -5.47, "r²SCAN": -5.44, "PBEsol": -5.57, "LDA": -5.54}, {"member": "n = 1 (Hf31SrO63)", "r²SCAN+rVV10": -5.92, "r²SCAN": -6.55, "PBEsol": -6.06, "LDA": -5.75}, {"member": "n = 2 (Hf30Sr2O62)", "r²SCAN": -6.44, "PBEsol": -6.11, "LDA": -5.85}]}, {"quantity": "the monoclinic phase's static permittivity normal to the film, with its long axis (when stress-free) in the film's plane and its twofold axis in the film's plane", "methods_and_checks": ["DFT, for one domain at 0 K, from structures that the learned potential PET-MAD proposed. Each functional has its own relaxations. Against measurements, the static permittivity of stress-free cells in r²SCAN+rVV10 had errors of −31 to +145% (8 values) in HfO2 and its alloys and −11 to +27% (6 values) in ZrO2 and its alloys."], "members": [{"member": "n = 0 (Hf32O64)", "r²SCAN+rVV10": 19.7, "r²SCAN": 20.2, "PBEsol": 20.9, "LDA": 20.0}, {"member": "n = 1 (Hf31SrO63)", "r²SCAN+rVV10": 19.6, "r²SCAN": 20.0, "PBEsol": 20.7, "LDA": 19.8}, {"member": "n = 2 (Hf30Sr2O62)", "r²SCAN+rVV10": 19.3, "r²SCAN": 19.7, "PBEsol": 20.3, "LDA": 19.4}], "agreement": {"margin": 0.2, "all methods": {"on_each_member's_sign": {"agree": 3, "disagree": 0}, "on_each_pair's_order": {"agree": 2, "disagree": 0, "too_close_to_tell": 1}}, "r²SCAN against r²SCAN+rVV10": {"on_each_member's_sign": {"agree": 3, "disagree": 0}, "on_each_pair's_order": {"agree": 2, "disagree": 0, "too_close_to_tell": 1}, "mean_difference": 0.433, "mean_absolute_difference_as_percent_of_the_mean_size": 2.2, "mean_absolute_difference_in_changes_between_members_as_percent_of_their_mean_size": 25.0}, "PBEsol against r²SCAN+rVV10": {"on_each_member's_sign": {"agree": 3, "disagree": 0}, "on_each_pair's_order": {"agree": 2, "disagree": 0, "too_close_to_tell": 1}, "mean_difference": 1.1, "mean_absolute_difference_as_percent_of_the_mean_size": 5.6, "mean_absolute_difference_in_changes_between_members_as_percent_of_their_mean_size": 50.0}, "LDA against r²SCAN+rVV10": {"on_each_member's_sign": {"agree": 3, "disagree": 0}, "on_each_pair's_order": {"agree": 2, "disagree": 0, "too_close_to_tell": 1}, "mean_difference": 0.2, "mean_absolute_difference_as_percent_of_the_mean_size": 1.0, "mean_absolute_difference_in_changes_between_members_as_percent_of_their_mean_size": 50.0}}}]}